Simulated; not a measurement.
{"formula": "HfRuIrGa", "space_group": "F-43m", "property": "band gap", "method": {"name": "HSE06, without phonons or spin–orbit coupling, but for the values that name the coupling", "program": "dft"}, "notes": ["The change that spin–orbit coupling makes to the gap is from HSE06 made self-consistent with it."], "caution": "Some of these results are doubtful; see the notes after them.", "values": {"band_gap_eV": 0.15, "gap_type": "indirect", "valence_top_at": "Γ", "conduction_bottom_at": "X", "least_direct_gap_eV": 0.19, "least_direct_gap_at": "Γ", "band_gap_with_spin_orbit_eV": 0.07, "least_direct_gap_with_spin_orbit_eV": 0.13}, "structure": {"cell": {"a": 6.254}, "sites": [["Hf", "4a", 0, 0, 0], ["Ru", "4c", 0.25, 0.25, 0.25], ["Ir", "4d", 0.75, 0.75, 0.75], ["Ga", "4b", 0.5, 0.5, 0.5]], "relaxed_in": "r²SCAN", "starting_structure": "a calculated one from the Open Quantum Materials Database"}, "ground_state": {"method": "r²SCAN", "program": "dft", "energy_above_hull_meV_per_atom": 0, "band_gap_eV": 0.0, "band_gap_with_spin_orbit_eV": 0.0, "magnetic_order": "none"}, "notes_on_the_results": {"notes": ["In so narrow a gap the coupling may have inverted the bands, which this calculation doesn't check."], "on_the_method": {"known_error": "In our tests on 13 compounds of Ru, Rh or Os without moments, to which it gave under 2.3 eV, HSE06's gap was always wider than the measured one, by 0.35 eV on average."}}, "run_times": {"this_property": ["HSE06 single point with band energies, 5 runs (4 atoms, 6×6×6 k-mesh): from 12 s to 16 s (both of those: bands at 2 k-points) on 16 vCPUs, summing to 69 s.", "HSE06+SOC single point with band energies, 6 runs (4 atoms, 6×6×6 k-mesh): from 96 s (bands at 2 k-points) to 2.5 min (bands at 11 k-points) on 16 vCPUs (AMD EPYC), summing to 12 min.", "Together these used 3.5 vCPU-hours."]}}